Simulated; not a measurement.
{"formula": "SrZnSn", "space_group": "P6_3/mmc", "property": "band gap", "method": {"name": "HSE06, without phonons or spin–orbit coupling, but for the values that name the coupling", "program": "dft", "known_error": "In our tests HSE06 closed several narrow gaps, of up to 0.3 eV, and an optical one of 0.75 eV. A zero can also be false where the real crystal has a lower symmetry."}, "caution": "The crystal's structure or ground state is in some doubt; see the notes after the results.", "structure": {"cell": {"a": 4.609, "c": 9.204}, "sites": [["Sr", "2a", 0, 0, 0], ["Zn", "2c", "1/3", "2/3", 0.25], ["Sn", "2d", "1/3", "2/3", 0.75]], "relaxed_in": "r²SCAN", "starting_structure": "a calculated one from the Open Quantum Materials Database"}, "values": {"band_gap_eV": 0.0, "band_gap_with_spin_orbit_eV": 0.0}, "ground_state": {"method": "r²SCAN", "program": "dft", "energy_above_hull_meV_per_atom": 0, "band_gap_eV": 0.0, "band_gap_with_spin_orbit_eV": 0.0, "magnetic_order": "none"}, "notes_on_the_results": {"notes": ["The valence and conduction bands overlap, by at least 0.20 eV.", "When HSE06 is made self-consistent with spin–orbit coupling, any gap is still under 0.05 eV.", "The remaining notes are on the crystal's structure and ground state.", "The crystal's relaxation began in space group P6_3mc with 6 atoms in the primitive cell, and ended within 0.03 Å of the higher symmetry of space group P6_3/mmc.", "Learned potentials relaxed some other structures of this formula and put them higher, and DFT didn't calculate them, so one may still be lower."]}, "run_times": {"this_property": ["HSE06 single point with band energies (6 atoms, 108 k-points, bands at 3 k-points): 22 s on 16 vCPUs (AMD EPYC).", "HSE06+SOC single point with band energies (6 atoms, 108 k-points, bands at 1 k-point): 94 s on 16 vCPUs (AMD EPYC).", "Together these used 31 vCPU-minutes."]}}